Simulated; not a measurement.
{"fragment": "Co(CH2CHCH2)(CO)2", "formula": "CoC5H5O2", "face": "Co(0001)", "about": "Part of a network of reactions for the thermal atomic layer deposition of Co on itself. The slab was cut from the crystal at rev-vdW-DF2's lattice (a = 2.478, c = 4.003 Å), and is 6.0 Å thick, with its lowest 50% of atoms held. It's a magnet in rev-vdW-DF2, with up to 1.7 μB on an atom, and the learned potentials that proposed its structures take no spin. In rev-vdW-DF2's tests of this slab with Cl, CO and an adatom, a finer k-mesh than the energies' moved an energy of adsorption by up to 0.02 eV (1.2%), a wider cell (where the site was the same) by 0.01 eV (0.7%), and more held layers by 0.02 eV (0.9%), where the percentages are of those energies' mean size. r²SCAN+rVV10 makes the clean slab a stronger magnet than rev-vdW-DF2 does (1.80 μB an atom against 1.67), and can stand apart on it: counted from CH₄ and H₂, it puts a C atom 0.67 eV higher, against at most 0.13 on the pure metals without spin.", "method": "Plane-wave PAW DFT. rev-vdW-DF2 made the structures and vibrations, from starts that learned potentials proposed, and r²SCAN+rVV10, optB88-vdW and RPBE are single points on those structures. optB88-vdW is close kin to rev-vdW-DF2, so their agreement shows little, and RPBE has no dispersion, so it binds large fragments too weakly. A star marks what is adsorbed. Each fragment is alone in its cell on a clean face, where a film that grows is crowded and rough. Energies are electronic, with no zero-point energy unless they say so. The slab is Co64, with its lowest 32 atoms held, in a cell of 0.85 nm² by 22.5 Å, with a dipole correction. Its k-mesh is 2×2 shifted for structures and 3×3 shifted for energies, which are extrapolated from a Gaussian smearing of 0.2 eV. Each energy had a search for lower electronic states. rev-vdW-DF2's also tested for a magnet, and the other methods have spin only where it found one. Free molecules and solids were relaxed in rev-vdW-DF2 too, in cells and meshes of their own, and each method has one cutoff for them and the slab. Atoms count as bonded within 1.22 times the sum of their covalent radii plus 0.1 Å, and hollows of different stacking aren't told apart. Wavenumbers are with the slab held still, so by the reduced mass the stretch of a bond to one of its atoms is too low, by up to about half where that atom is much the lighter.", "search": "The learned potential PET-MAD relaxed 112 starts, which were made by docking it at random sites. It then tried 96 changes to the lowest. Another learned potential relaxed 144 more starts. DFT relaxed 6 of the proposed structures.", "known_errors": ["Against 9 binding energies of H, O and small molecules on Ru, Rh and Ir, derived from measurements, the mean absolute error was 0.33 eV (29% of the mean size) in rev-vdW-DF2, 0.49 (43%) in r²SCAN+rVV10, 0.33 (29%) in optB88-vdW and 0.29 (25%) in RPBE. In rev-vdW-DF2, all of them were too strong. RPBE's error is mostly that of NH₃ and two alkanes, which it binds too weakly or not at all. In rev-vdW-DF2, 7 differences between them of over 0.2 eV (0.61 on average) were 25% off, and 100% had the right sign. So rev-vdW-DF2 missed our pass mark (0.2 eV and 25%, with differences under 50% off and 85% right in sign). Trends between faces are barely tested. No measured case had a halogen, a precursor or a large ligand, or was on Mo or a compound.", "In all 26 whole reactions that were checked against tabulated enthalpies (of metal halides, carbonyls and RuO₄), all four methods put the way from the gaseous precursor to the film too far uphill, by a mean 1.6 to 1.9 eV a molecule (47% to 57% of the mean size). Their spread doesn't show this error, and how it's shared among the steps is unknown.", "A random 75 early fragments were searched again, about three times as hard and from another seed. In rev-vdW-DF2 that found a state over 0.1 eV lower (3% of a mean formation energy) in 6 of them, by at most 0.8 eV. The larger ones among them had had about 50 to 65 starts on PET-MAD, where later ones have 112."], "first_starts_that_became_something_else_on_PET-MAD": {"Co(CHCHCH)(CO)2* + 2 H*": 3, "Co(CH2CHCH)(CO)2* + H*": 2, "Co(CH2CCH2)(CO)2* + H*": 2, "Co(CO)2* + CH2CHCH2*": 1, "others": 3}, "formation_energy_eV": {"reaction": "Co(solid) + 5 CH4(g) + 2 H2O(g) → Co(CH2CHCH2)(CO)2* + 9.5 H2(g)", "rev-vdW-DF2": 4.92, "r²SCAN+rVV10": 5.93, "optB88-vdW": 4.87, "RPBE": 7.35, "range": "2.48 eV, 43% of their mean size (1.06 eV without RPBE)", "signs": "agree"}, "in_rev-vdW-DF2": {"bonded": "Co to 3 Co; C to 3 Co (×2); C to 1 Co", "bonds_to_the_slab_Å": {"Co1–Co(s)": [2.34, 2.46, 2.47], "C2–Co(s)": [2.1, 2.15, 2.16], "C10–Co(s)": [1.86, 1.96, 2.02], "C12–Co(s)": [1.81]}, "own_bonds_Å": {"Co1–C5": 2.05, "C2–C5": 1.5, "Co1–C7": 1.99, "C5–C7": 1.42, "Co1–C10": 2.36, "Co1–O11": 2.04, "C10–O11": 1.24, "Co1–C12": 1.94, "C12–O13": 1.19}, "bader_charge_e": -1.02, "bader_charges_e": {"Co1": 0.56, "C2": -0.35, "C5": -0.11, "C7": -0.16, "C10": 0.39, "O11": -1.08, "C12": 0.66, "O13": -1.09}, "work_function_eV": {"clean": 5.21, "with_it": 4.92}, "d_band_centre_of_the_bonded_atoms_when_clean_eV": -1.39, "moment_of_the_cell_μB": {"clean": 106.89, "with_it": 104.76}, "largest_move_of_a_slab_atom_Å": 0.14, "wavenumbers_cm-1": "50 80 97 106 132 170 195 219 230 245 286 314 334 347 365 398 402 413 446 467 635 657 853 867 894 1032 1125 1160 1212 1245 1345 1438 1468 1772 2543 2584 2993 3012 3084", "poses_and_their_eV_above_it_on_the_structures_mesh": [["Co to 3 Co; C to 3 Co (×2); C to 1 Co", 0.0], ["Co to 4 Co; C to 1 Co; C to 3 Co (×2); C to 2 Co", 0.09], ["Co to 4 Co; C to 1 Co; C to 3 Co (×3); O to 1 Co", 0.14], ["Co to 3 Co; C to 1 Co (×2)", 0.17], ["Co to 4 Co; C to 1 Co; C to 3 Co (×3)", 0.2], ["Co to 4 Co; C to 1 Co (×2); C to 3 Co (×3)", 0.25]], "structure_Å": "Co1 0.00 0.00 1.97; C2 -0.19 3.08 1.66; H3 -1.06 3.79 1.87; H4 0.74 3.68 1.91; C5 -0.32 1.92 2.60; H6 -1.30 1.86 3.08; C7 0.78 1.30 3.25; H8 1.80 1.59 2.99; H9 0.65 0.86 4.25; C10 1.20 -1.92 1.32; O11 1.01 -1.69 2.52; C12 -1.82 -0.66 1.86; O13 -2.45 -0.85 2.85; Co(s) -1.48 -0.56 0.08; Co(s) 1.07 -0.52 -0.04; Co(s) -0.18 1.64 0.13; Co(s) 1.08 3.74 0.03; Co(s) -1.42 3.75 0.02; Co(s) -0.17 -2.71 0.05; Co(s) 2.32 -2.70 0.05"}, "doubts": ["Some of these results are doubtful; see the notes after them."], "notes_on_the_results": {"doubts": ["It changes the cell's moment by -2.1 μB in rev-vdW-DF2, but by +0.0 in r²SCAN+rVV10, so their magnetic states may differ."]}, "run_times": ["a search for a fragment's poses with the learned potential PET-MAD (77 atoms): 861 s on 16 vCPUs (AMD EPYC).", "relaxations with a learned potential, and not DFT (77 atoms): 30 s on one shared H100.", "rev-vdW-DF2 relaxation of a slab, 7 runs (64 to 77 atoms): 82 to 618 s each on 16 vCPUs (AMD EPYC, Intel Xeon).", "rev-vdW-DF2 single point on a slab, with a search for lower electronic states, 4 runs (64 to 77 atoms): 138 to 324 s each on 16 vCPUs (AMD EPYC, Intel Xeon).", "r²SCAN+rVV10 single point on a slab, with a search for lower electronic states, 2 runs (64 to 77 atoms): 241 to 374 s each on 16 vCPUs (AMD EPYC).", "optB88-vdW single point on a slab, with a search for lower electronic states, 2 runs (64 to 77 atoms): 182 to 277 s each on 16 vCPUs (AMD EPYC, Intel Xeon).", "RPBE single point on a slab, with a search for lower electronic states, 2 runs (64 to 77 atoms): 124 to 181 s each on 16 vCPUs (AMD EPYC).", "rev-vdW-DF2 force constants of an adsorbate by finite differences in the DFT code, 3 runs (77 atoms): 551 to 824 s each on 16 vCPUs (AMD EPYC, Intel Xeon)."]}